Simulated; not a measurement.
{"formula": "Na2Ti2Sb2O", "space_group": "I4/mmm", "property": "relaxed structure and formation energy", "method": {"name": "r²SCAN", "program": "dft", "known_error": "On compounds other than oxides and halides in our tests, it missed measured formation enthalpies by 0.06 eV per atom and volumes by 1.6% on average. Its competing phases and elements may have used any of our builds. Put on one zero, their energies agreed within 0.13 meV per atom in nine of ten, but about one magnetic run in fifty ended in another state."}, "notes": ["The hull is built from a list of measured and predicted phases of these elements, in the same method. Most of those were relaxed by a learned potential and then loosely by DFT, which in a few left the potential's cell as it was.", "In our tests the cohesive energies of 22 transition metals missed by 0.4 eV per atom on average, and a compound carries its elements' errors in proportion.", "Our list of phases has no other structure of this formula, so none was compared.", "r²SCAN can give a metal moments that are too large, or that the real one lacks, and can choose the wrong order."], "caution": "Some of these results are doubtful; see the notes after them.", "values": {"formation_energy_eV_per_atom": -1.256, "energy_above_hull_meV_per_atom": 0, "cohesive_energy_eV_per_atom": 4.03, "band_gap_eV": 0.0, "states_at_fermi_level_per_eV_per_atom": 0.05, "unenhanced_sommerfeld_coefficient_mJ_per_K2_per_mol_of_atoms": 0.11, "density_g_per_cm3": 4.65, "volume_Å3_per_atom": 20.48, "magnetic_order": "antiferromagnetic", "kind_of_order_is_decided_in_this_method": null, "net_moment_μB_per_formula_unit": 0.0, "formation_energy_with_spin_orbit_eV_per_atom": -1.256, "band_gap_with_spin_orbit_eV": 0.0, "states_at_fermi_level_with_spin_orbit_per_eV_per_atom": 0.05, "dimensions_of_bonding": 3, "is_polar": false, "nearest_neighbours_Å": {"Ti–O": 2.08, "Ti–Sb": 2.89, "Na–O": 2.99}, "neighbours": {"Na": "1 O at 2.99 Å and 5 Sb (4 at 3.11 and 1 at 3.27 Å)", "Ti": "2 O at 2.08 Å (180° apart), 4 Sb at 2.89 Å and 4 Ti at 2.94 Å", "Sb": "4 Ti at 2.89 Å and 5 Na (4 at 3.11 and 1 at 3.27 Å)", "O": "4 Ti at 2.08 Å and 2 Na at 2.99 Å [OTi₄ square]"}, "shortest_distances_of_other_pairs_Å": {"Na–Ti": 3.65, "Na–Na": 3.72}, "lowest_mixture_of_other_formulas": [{"formula": "Na8TiSb4", "space_group": "Fd-3m", "share_of_atoms": 0.464, "formation_energy_eV_per_atom": -0.604, "structure_is_by_analogy": true}, {"formula": "TiSb", "space_group": "P6_3/mmc", "share_of_atoms": 0.286, "formation_energy_eV_per_atom": -0.567, "structure_is_from": "the Materials Project"}, {"formula": "Ti2O3", "space_group": "R-3c", "share_of_atoms": 0.179, "formation_energy_eV_per_atom": -3.164, "structure_is_from": "the Materials Project"}, {"formula": "TiO", "space_group": "P-62m", "share_of_atoms": 0.071, "formation_energy_eV_per_atom": -2.804, "structure_is_from": "the Materials Project"}], "energy_above_that_mixture_meV_per_atom": -48}, "measured": ["Measured at an unlisted temperature: a = 4.153 Å and c = 16.560 Å (Ozawa et al., Journal of Solid State Chemistry 153, 275, 2000; COD 1521710). The relaxed volume is 0.3% larger. In the measured cell, the relaxed fractional coordinates put every atom within 0.01 Å of its measured place.", "Measured: volume 20.40 Å³/atom (diffraction)."], "structure": {"cell": {"a": 4.163, "c": 16.538}, "sites": [["Na", "4e", 0, 0, 0.1811], ["Ti", "4c", 0, 0.5, 0], ["Sb", "4e", 0, 0, 0.3786], ["O", "2a", 0, 0, 0]], "relaxed_in": "r²SCAN", "before_relaxation": {"source": "a measured one from the Crystallography Open Database", "space_group": "I4/mmm", "cell": {"a": 4.153, "c": 16.56}, "sites": [["Na", "4e", 0, 0, 0.1812], ["Ti", "4c", 0, 0.5, 0], ["Sb", "4e", 0, 0, 0.3785], ["O", "2a", 0, 0, 0]]}}, "notes_on_the_results": {"notes": ["A learned potential took the first steps in at least one of the crystal's relaxations, and DFT finished the one that gave this structure. The crystal may be unstable against a distortion of lower symmetry.", "The values with spin–orbit coupling rest on a further run, with no atom moved and the spins started along c. All the others leave it out. The coupling's change in the states at the Fermi level is only rough, above all near a band's edge, since its tetrahedra aren't corrected for the bands' curvature. The states vary steeply with energy near the Fermi level, so their average can be far from the density at that level itself.", "The states at the Fermi level are averaged over about 0.1 eV. Its bands overlap so little that this average may be what gives it most of them, so they and the Sommerfeld coefficient are only rough.", "The formation energy is relative to bcc Na, ω-Ti (lower in r²SCAN than its usual form), rhombohedral Sb and O₂ molecules.", "The relaxed crystal is itself among the listed phases, one from the Materials Project, and the Materials Project or the COD lists a sample in its space group.", "In its magnetic order, a distortion strains the crystal by up to 0.9% and shifts atoms by up to 0.06 Å, which is averaged out in the structure that is given. Before that averaging, half of Ti has 2 O at 2.05 and 2.08 Å and half has 2 O at 2.10 Å.", "It has no gap, as the valence and conduction bands overlap, by at least 0.07 eV.", "With spin–orbit coupling it has no gap, as the valence and conduction bands overlap by at least 0.06 eV. Without it there is none, as they overlap by at least 0.07 eV. The two overlaps come from different k-points, so a change in them needn't all be the coupling's.", "Its bands, in r²SCAN, touch or overlap only slightly, and that functional can close a real gap.", "The search for the ground state also went on from the structure and moments of another calculation of this crystal, which had ended lower than its usual starts, and whose times aren't counted here. That calculation began from its own structure, in space group I4/mmm, which may have been a measured one."]}, "run_times": {"relaxation_and_ground_state": ["r²SCAN single point, 11 runs: from 6 s (7 atoms, 243 k-points, light settings) to 3.4 min (14 atoms, 288 k-points, spin-polarised) on 4 vCPUs, summing to 9.4 min.", "r²SCAN single point, 8 runs (spin-polarised): from 9 s (14 atoms, 144 k-points, light settings) to 48 s (28 atoms, 144 k-points) on 16 vCPUs (AMD EPYC), summing to 2.4 min.", "r²SCAN relaxation, 4 runs (spin-polarised): from 10 s (7 atoms, 243 k-points, 5 steps) to 36 s (28 atoms, 75 k-points, 5 steps) on 16 vCPUs, summing to 97 s.", "r²SCAN relaxation, 2 runs (14 atoms, 135 k-points, spin-polarised): 57 s (2 steps) and 3.2 min (7 steps) on 4 vCPUs (Intel Xeon).", "r²SCAN single point with band energies (14 atoms, 288 k-points, bands at 214 k-points, spin-polarised): 58 s on 16 vCPUs (Intel Xeon).", "r²SCAN single point with band energies (14 atoms, 288 k-points, bands at 50 k-points, spin-polarised): 3.3 min on 4 vCPUs (Intel Xeon).", "r²SCAN single point with density of states (14 atoms, 80 k-points, 640-point k-mesh for the density of states, spin-polarised): 5.2 min on 4 vCPUs (Intel Xeon).", "r²SCAN+SOC single point with density of states (14 atoms, 80 k-points, 640-point k-mesh for the density of states): 6.8 min on 16 vCPUs (Intel Xeon).", "r²SCAN+SOC single point with band energies (14 atoms, 80 k-points, bands at 11 k-points): 16 min on 4 vCPUs (Intel Xeon).", "Together these used 5.6 vCPU-hours."]}}